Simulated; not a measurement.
{"formula": "ThVB4", "space_group": "Cmmm", "property": "Bader charges", "method": {"name": "r²SCAN, with Bader's analysis of the density", "program": "our DFT code", "known_error": "In our tests on over 100 crystals, our DFT code's and VASP's mean charges of an element differed by 0.01 e in the median, and by about 0.3 e at most, in perchlorates, where our DFT code's match a calculation with all the electrons."}, "notes": ["Sites are numbered by element in the order of the structure's list, and are given only where an element's atoms differ by 0.05 e or more.", "A Bader charge is not an oxidation state: in a salt it's usually smaller, and in an alloy it also counts how the atoms share the space.", "Our own script averages the atoms' charges, and gives any maximum of the density on a bond between two like atoms of a non-metal or metalloid to those atoms.", "Electrons between the atoms, as in an electride, count as an atom's unless the density has a maximum there.", "The values leave out spin–orbit coupling.", "The remaining notes are on the crystal's structure and ground state.", "r²SCAN can give a metal moments that are too large, or that the real one lacks, and can choose the wrong order."], "structure": {"cell": {"a": 7.465, "b": 9.601, "c": 3.693}, "sites": [["Th", "4i", 0, 0.1976, 0], ["V", "4g", 0.3363, 0, 0], ["B", "4h", 0.1331, 0, 0.5], ["B", "4j", 0, 0.411, 0.5], ["B", "8q", 0.2208, 0.3458, 0.5]], "relaxed_in": "r²SCAN", "starting_structure": "a calculated one from the Materials Project"}, "values": {"mean_charges_e": {"Th": 1.87, "V": 1.02, "B": -0.72}, "charges_of_unlike_sites_e": {"B1": -0.77, "B2": -0.68, "B3": -0.72}, "mean_basin_volumes_Å3": {"Th": 18.5, "V": 9.8, "B": 9.5}}, "ground_state": {"method": "r²SCAN", "program": "our DFT code", "energy_above_hull_meV_per_atom": 0, "magnetic_order": "antiferromagnetic"}, "run_times": {"this_property": ["Our DFT code, r²SCAN single point with Bader charges (12 atoms, 704 k-points, spin-polarised): 55 s on 16 vCPUs (AMD EPYC)."]}}